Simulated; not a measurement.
{"formula": "CaAg3Sb2", "space_group": "Immm", "property": "electric field gradients and quadrupole couplings", "method": {"name": "r²SCAN", "program": "dft", "known_error": "In our tests on 74 crystals, 83 quadrupole couplings of various elements lay typically 10% from the measured ones, and within 25% four times in five, though small ones can be far off."}, "notes": ["The gradients are for atoms at rest. Vzz is the tensor's principal value of largest size. A coupling is the size of eQVzz/h, for the isotope's tabulated quadrupole moment Q (Stone, IAEA, INDC(NDS)-0833, 2021). A site's number counts its element's sites in the structure's order.", "Spin–orbit coupling is left out, which can move the gradients at and beside Sb. In our tests it moved some heavy elements' by next to nothing, and Bi's in Bi₂Se₃ by over half."], "caution": "Some of these results are doubtful; see the notes after them.", "values": {"sites": {"Ca": {"Vzz_1e21_V_per_m2": 0.76, "asymmetry": 0.54, "isotope": "43Ca", "quadrupole_coupling_size_MHz": 0.754, "highest_NQR_line_MHz": 0.157}, "Ag1": {"Vzz_1e21_V_per_m2": -3.69, "asymmetry": 0.49}, "Ag2": {"Vzz_1e21_V_per_m2": -0.86, "asymmetry": 0.29}, "Sb1": {"Vzz_1e21_V_per_m2": 32.0, "asymmetry": 0.02, "Vzz_axis": "along b (towards a neighbouring Sb)", "isotope": "121Sb", "quadrupole_coupling_size_MHz": 420, "highest_NQR_line_MHz": 126}, "Sb2": {"Vzz_1e21_V_per_m2": 12.9, "asymmetry": 0.07, "Vzz_axis": "along b", "isotope": "121Sb", "quadrupole_coupling_size_MHz": 169, "highest_NQR_line_MHz": 50.7}}}, "structure": {"cell": {"a": 4.659, "b": 8.52, "c": 14.229}, "sites": [["Ca", "4i", 0, 0, 0.1366], ["Ag", "4g", 0, 0.341, 0], ["Ag", "8l", 0, 0.2257, 0.3109], ["Sb", "4h", 0, 0.3318, 0.5], ["Sb", "4j", 0.5, 0, 0.3134]], "relaxed_in": "r²SCAN", "starting_structure": "a calculated one from the Alexandria database"}, "ground_state": {"method": "r²SCAN", "program": "dft", "energy_above_hull_meV_per_atom": 86, "magnetic_order": "none"}, "notes_on_the_results": {"notes": ["By Löwdin's projections, Sb1's p orbital along the axis of Vzz holds 1.03 electrons, and the two across it 1.47 each on average; Sb2's p orbital along the axis of Vzz holds 1.29 electrons, and the two across it 1.40 each on average. These counts move charge from anions to cations, so they compare only between sites with like neighbours, and to about 0.03 electron. In our tests such counts followed large changes of a gradient, but not always those of about 10%.", "At Ca, Ag1 and Ag2, a coarser mesh of k-points may change the gradient by up to a quarter, or by 0.04 × 10²¹ V/m² where it is small."]}, "run_times": {"this_property": ["r²SCAN single point with electric field gradients, 2 runs (12 atoms): 7 s (324 k-points) and 20 s (768 k-points) on 16 vCPUs.", "r²SCAN single point (12 atoms, 324 k-points): 9 s on 16 vCPUs (AMD EPYC).", "Together these used 9.6 vCPU-minutes."]}}